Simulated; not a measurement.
{"series": "Capture at the (+1/0) level of Se_As in zinc-blende GaAs, alone and with a neighbouring defect", "what_changes": "the neighbour", "about": "These values are gathered from the members' own records, and the series may have further members that aren't given here. A pair of members is compared in the methods that have both. The methods disagree on it if two put it in opposite orders, each by more than any stated margin, and it's otherwise too close to tell if one is within that margin. Signs are counted likewise. A percentage is null where the mean size is within the margin. Agreement between methods doesn't show that they're right.", "quantities": [{"quantity": "the level above the valence band, in eV", "methods_and_checks": ["DFT, in supercells of 120 to 224 sites, with the screened hybrid HSE06, r²SCAN with 1/ε∞ of exact exchange (DD-r²SCAN), the middle-range hybrid HISS and plain r²SCAN. Each has its own band edges and its own curves, along the line between the two charges' minima. A small v is a vacancy. HSE06's levels passed their lab check, missing 55 measured ones, mostly in Si, Ge and GaN, by 0.13 eV on average (10% of the gap), while HISS's and r²SCAN's failed it. HSE06's differences within a host missed by 0.14 eV, nearly their own mean size, its only three in oxides were about 0.4 eV too shallow, and no gate oxide or silicon nitride was checked."], "members": [{"member": "Se_As–v_As", "note": "+1 is never the stable charge. Its own record has further notes.", "HSE06": 0.36, "HISS": 0.62, "r²SCAN": 0.19}, {"member": "O_As–Se_As", "note": "+1 is never the stable charge. Its own record has further notes. It's outside the gap in r²SCAN.", "HSE06": 0.04, "DD-r²SCAN": 0.03, "r²SCAN": -0.16}, {"member": "S_As–Se_As", "note": "+1 is never the stable charge. Its own record has further notes. In S_As–Se_As(0), S has left its site.", "HSE06": 0.69, "DD-r²SCAN": 0.69, "HISS": 0.86, "r²SCAN": 0.48}, {"member": "Ga_As–Se_As", "note": "Its own record has further notes.", "HSE06": 0.26, "DD-r²SCAN": 0.26, "HISS": 0.36}, {"member": "Se_As–Sn_Ga", "note": "+1 is never the stable charge. Its own record has further notes. In Se_As–Sn_Ga(0), Se has left its site.", "HSE06": 1.0, "DD-r²SCAN": 1.05, "HISS": 1.22}]}, {"quantity": "the mean of the two charges' relaxation energies, in eV", "methods_and_checks": ["DFT, in supercells of 120 to 224 sites, with the screened hybrid HSE06, r²SCAN with 1/ε∞ of exact exchange (DD-r²SCAN), the middle-range hybrid HISS and plain r²SCAN. Each has its own band edges and its own curves, along the line between the two charges' minima. A small v is a vacancy. These missed their lab check: 20 in HSE06, mostly in GaN, were too large by 0.17 eV on average (53% of their mean), as an offset and not a factor, though changes within a host were good to 28%."], "members": [{"member": "Se_As–v_As", "note": "+1 is never the stable charge. Its own record has further notes. HSE06's, DD-r²SCAN's, HISS's and r²SCAN's rest on an extended curve."}, {"member": "O_As–Se_As", "note": "+1 is never the stable charge. Its own record has further notes. HSE06's, DD-r²SCAN's, HISS's and r²SCAN's rest on an extended curve."}, {"member": "S_As–Se_As", "note": "+1 is never the stable charge. Its own record has further notes. In S_As–Se_As(0), S has left its site. HSE06's, DD-r²SCAN's and r²SCAN's rest on an extended curve."}, {"member": "Ga_As–Se_As", "note": "Its own record has further notes."}, {"member": "Se_As–Sn_Ga", "note": "+1 is never the stable charge. Its own record has further notes. In Se_As–Sn_Ga(0), Se has left its site. r²SCAN's rests on an extended curve."}]}, {"quantity": "the classical barrier to capturing an electron, in eV, where the level is in the gap and the curves give one under 2.5", "methods_and_checks": ["DFT, in supercells of 120 to 224 sites, with the screened hybrid HSE06, r²SCAN with 1/ε∞ of exact exchange (DD-r²SCAN), the middle-range hybrid HISS and plain r²SCAN. Each has its own band edges and its own curves, along the line between the two charges' minima. A small v is a vacancy. These missed their lab check: half of 16 in HSE06 were 0.12 to 2.3 eV where the measured activation energy is under 0.09, so a high one doesn't show that the real capture is slow."], "members": [{"member": "Se_As–v_As", "note": "+1 is never the stable charge. Its own record has further notes. HSE06's is not found, as the level stops moving."}, {"member": "O_As–Se_As", "note": "+1 is never the stable charge. Its own record has further notes. HSE06's rests on an extended curve."}, {"member": "S_As–Se_As", "note": "+1 is never the stable charge. Its own record has further notes. In S_As–Se_As(0), S has left its site.", "HSE06": 0.07, "DD-r²SCAN": 0.06, "HISS": 0.02}, {"member": "Ga_As–Se_As", "note": "Its own record has further notes. HSE06's, DD-r²SCAN's, HISS's and r²SCAN's rest on an extended curve."}, {"member": "Se_As–Sn_Ga", "note": "+1 is never the stable charge. Its own record has further notes. In Se_As–Sn_Ga(0), Se has left its site. HISS's rests on an extended curve.", "HSE06": 0.01, "DD-r²SCAN": 0.01, "HISS": 0.0, "r²SCAN": 0.06}]}, {"quantity": "the classical barrier to capturing a hole, in eV, where the level is in the gap and the curves give one under 2.5", "methods_and_checks": ["DFT, in supercells of 120 to 224 sites, with the screened hybrid HSE06, r²SCAN with 1/ε∞ of exact exchange (DD-r²SCAN), the middle-range hybrid HISS and plain r²SCAN. Each has its own band edges and its own curves, along the line between the two charges' minima. A small v is a vacancy. These missed their lab check: half of 16 in HSE06 were 0.12 to 2.3 eV where the measured activation energy is under 0.09, so a high one doesn't show that the real capture is slow."], "members": [{"member": "Se_As–v_As", "note": "+1 is never the stable charge. Its own record has further notes. DD-r²SCAN's and HISS's rest on an extended curve.", "HSE06": 0.02, "DD-r²SCAN": 0.01, "HISS": 0.0, "r²SCAN": 0.06}, {"member": "O_As–Se_As", "note": "+1 is never the stable charge. Its own record has further notes. HSE06's and DD-r²SCAN's rest on an extended curve.", "HISS": 0.07}, {"member": "S_As–Se_As", "note": "+1 is never the stable charge. Its own record has further notes. In S_As–Se_As(0), S has left its site. HSE06's, DD-r²SCAN's and r²SCAN's rest on an extended curve.", "HSE06": 0.03, "DD-r²SCAN": 0.02, "HISS": 0.01, "r²SCAN": 0.08}, {"member": "Ga_As–Se_As", "note": "Its own record has further notes. HSE06's, DD-r²SCAN's and HISS's rest on an extended curve.", "HSE06": 0.01, "DD-r²SCAN": 0.03, "HISS": 0.03, "r²SCAN": 0.0}, {"member": "Se_As–Sn_Ga", "note": "+1 is never the stable charge. Its own record has further notes. In Se_As–Sn_Ga(0), Se has left its site. HSE06's, DD-r²SCAN's, HISS's and r²SCAN's rest on an extended curve.", "HSE06": 0.08, "r²SCAN": 0.04}]}]}